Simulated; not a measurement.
{"formula": "CaIrO3", "space_group": "Cmcm", "property": "the elastic constants, and the bulk, shear and Young's moduli", "method": {"name": "small strains, starting from the crystal as relaxed in RPBE", "program": "our DFT code", "run_in": "RPBE", "as_run": ["Our DFT code strained the relaxed crystal, in RPBE."], "in_general": "The cell is strained slightly along each independent direction, its atoms are relaxed, and the elastic constants are read from the stresses, in the ground state's own method and magnetic order. The moduli are Hill's means for a dense polycrystal at 0 K. They say how a perfect crystal gives at first, and nothing of when it yields or breaks. Our DFT code, VASP or ABINIT gives the forces and stresses, and our own scripts fit the constants to them. Outside our DFT code they also relax the atoms, and they correct VASP's stress for its cutoff.", "caveats": ["The ground state's runs didn't search the filling of the open d or f shell, so a state of lower energy, perhaps with a gap, may have been missed."]}, "notes": ["Our DFT code strained the relaxed crystal, in RPBE."], "values": {"bulk_modulus_in_GPa": 144, "shear_modulus_in_GPa": 67, "Young's_modulus_in_GPa": 174}, "structure": {"cell": {"a": 3.229, "b": 9.994, "c": 7.408}, "sites": [["Ca", "4c", 0, 0.2503, 0.25], ["Ir", "4a", 0, 0, 0], ["O", "4c", 0, 0.9226, 0.25], ["O", "8f", 0, 0.3759, 0.5494]], "relaxed_in": "RPBE", "starting_structure": "a measured one from the Crystallography Open Database"}, "notes_on_the_results": {"notes": ["Elastic constants in GPa (atoms relaxed under strains of about 2%, x along a and y in the plane of a and b): C₁₁ = 348, C₁₂ = 75.1, C₁₃ = 53.7, C₂₂ = 207, C₂₃ = 98.8, C₃₃ = 305, C₄₄ = 49.4, C₅₅ = 44.8, C₆₆ = 57.4.", "A polycrystal, by Hill's mean: bulk modulus 144 GPa, shear modulus 66.9 GPa, Young's modulus 174 GPa, Poisson's ratio 0.30."]}, "run_times": {"this_calculation": ["Our DFT code, RPBE relaxation in a fixed cell for the elastic constants, 7 runs (20 atoms, 1,296 k-points, spin-polarised): from 4.1 min (3 steps) to 10 min (5 steps) on 16 vCPUs, summing to 52 min."]}}